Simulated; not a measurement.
{"molecule": "Co(OH)", "what": "The cross section and rate for the ionisation of hydroxocobalt by electrons, with its polarisability, in the gas", "formula": "HCoO", "ligands": {"OH": "hydroxo"}, "about": "Each species is calculated as one molecule in vacuum, in its lowest form found. Molecules are chosen to fill series, and some have never been made.", "series": ["The ions of M(OH), in the gas", "The ions of CoX, in the gas", "The ions of CoFₙ(OH), in the gas", "The ions of CoClₙ(OH), in the gas"], "method": {"structure": "The lowest form found of the neutral, a triplet, from starts that the learned potential OrbMol-v2 proposed. It was relaxed in ωB97X-D3(BJ), in PySCF.", "cross_section": "The binary-encounter-Bethe (BEB) model of Kim and Rudd (Phys. Rev. A 50, 3954), a formula with no fitted constant, on the binding and kinetic energies of Hartree–Fock orbitals from PySCF 2.15.1. Those are in def2-TZVP. The level with the largest share (69%) of the orbital that ωB97X-D3(BJ)'s ion lacks is moved to ωB97M-V's vertical ionisation energy, as is any that lies above that, and the others keep Hartree–Fock's energies, which are often too deep. The rates depend strongly on those levels, so they're rougher than the peak. It's the total over all the ions that a collision gives, but leaves out excitation followed by autoionisation. Orbitals of like energies are listed together. Atoms beyond Ne have that basis uncontracted, and SBKJC core potentials, after Huo and Kim (Chem. Phys. Lett. 319, 576). Ionisation from those cores is left out.", "on_G₀W₀'s_levels": "The same sum, on ωB97X-D3(BJ)'s orbitals in that basis, with their binding energies from PySCF's G₀W₀ (density-fitted, by analytic continuation), and with no level moved. Each estimates a band of the photoelectron spectrum, without spin–orbit coupling, though beyond about 20 eV a real band often breaks up into satellites. Levels that DFT puts deeper than 40 eV only keep DFT's energies, and are marked so. A level's make-up is Löwdin's, in the free atoms' orbitals. Each spin has levels of its own, which only roughly stand for the ion's multiplets.", "dipole_and_polarisability": "ωB97M-V without its VV10 term, in PySCF, with all electrons in x2c-TZVPPall and diffuse functions. The polarisability is the electronic part alone, from the dipole in small static fields."}, "checks_against_measurements": ["On 1 measured peak cross section of a transition metal's compound, BEB on Hartree–Fock's levels is off by 0.30 Å² (2.0%), but that is too few to judge. BEB on G₀W₀'s levels is off by 9.7%.", "The rates, and the cross sections away from the peak, aren't checked.", "On 23 measured first photoelectron bands of transition metals' compounds (mostly closed shells), G₀W₀ is off by a mean of 0.25 eV (2.6%) and at most 0.7 eV, which passes the limit of 5% that was set beforehand. Their deeper levels aren't checked.", "On 16 measured polarisabilities (of hydrides, halides, three metallocenes and OsO4), ωB97M-V is off by a mean of 0.31 Å³ (3.6%), which passes the limit of 6% that was set beforehand, as do its trends. It had no case like this one, so this counts as unchecked."], "doubts": ["Some of these results are doubtful; see the notes after them."], "vertical_ionisation_energy_eV": {"ωB97M-V": 8.12, "PBE0-D3(BJ)": 8.0, "r²SCAN-D4": 8.12, "B2GP-PLYP-D3(BJ)": 7.88, "CCSD(T)": 8.02}, "Hartree–Fock_orbitals_[binding_eV,kinetic_eV,electrons]": [[7.4, 13.8, 1, "moved to the ionisation energy"], [12.1, 67.5, 3], [13.2, 70.4, 1], [15.0, 167.7, 1], [15.6, 89.5, 1], [15.7, 197.8, 1, "moved to the ionisation energy"], [17.2, 84.2, 1], [18.6, 215.2, 2], [19.9, 221.8, 2], [20.1, 193.4, 1], [34.1, 73.5, 2], [77.5, 113.8, 3], [87.5, 116.3, 3], [121.6, 60.2, 1], [129.9, 60.9, 1], [557.7, 794.5, 2]], "BEB_cross_section_Å²": {"10 eV": 0.375, "12 eV": 0.741, "15 eV": 1.43, "20 eV": 2.48, "30 eV": 3.9, "50 eV": 5.09, "70 eV": 5.42, "100 eV": 5.44, "200 eV": 4.73, "500 eV": 3.11, "1000 eV": 2.0}, "its_peak": {"eV": 84, "Å²": 5.47}, "BEB_rate_coefficient_for_Maxwellian_electrons_m³_per_s": {"kT = 2 eV": {"with_the_methods'_highest_and_lowest_ionisation_energies": [4.6e-16]}, "kT = 3 eV": {"with_the_methods'_highest_and_lowest_ionisation_energies": [2.5e-15]}, "kT = 5 eV": {"with_the_methods'_highest_and_lowest_ionisation_energies": [1.1e-14]}, "kT = 10 eV": {"with_the_methods'_highest_and_lowest_ionisation_energies": [4.5e-14]}}, "on_G₀W₀'s_levels": {"G₀W₀_levels_[binding_eV,kinetic_eV,electrons,make-up]": [[7.5, 84.8, 1, "57% Co 4s, 39% Co 3d"], [9.0, 194.7, 1, "90% Co 3d"], [9.1, 167.1, 1, "71% Co 3d, 28% O 2p"], [9.5, 117.7, 1, "47% O 2p, 37% Co 3d"], [9.9, 106.6, 1, "76% O 2p, 23% Co 3d"], [10.5, 200.1, 1, "87% Co 3d"], [10.7, 99.4, 1, "66% O 2p, 34% Co 3d"], [11.0, 208.3, 1, "96% Co 3d"], [11.3, 81.4, 1, "77% O 2p"], [11.5, 195.9, 1, "85% Co 3d"], [12.3, 155.4, 1, "65% Co 3d, 32% O 2p"], [12.4, 178.3, 1, "81% Co 3d"], [15.1, 60.0, 1, "71% O 2p"], [15.4, 75.0, 1, "63% O 2p"], [29.0, 74.5, 2, "76% O 2s"], [66.7, 113.4, 3, "100% Co 3p", "DFT's"], [70.2, 114.8, 3, "100% Co 3p", "DFT's"], [104.8, 59.8, 1, "100% Co 3s", "DFT's"], [108.1, 60.2, 1, "100% Co 3s", "DFT's"], [521.5, 793.9, 2, "100% O 1s", "DFT's"]], "BEB_cross_section_Å²": {"8 eV": 0.0296, "10 eV": 0.219, "12 eV": 0.639, "15 eV": 1.43, "20 eV": 2.67, "30 eV": 4.29, "50 eV": 5.86, "70 eV": 6.43, "100 eV": 6.65, "200 eV": 6.02, "500 eV": 4.06, "1000 eV": 2.62}, "its_peak": {"eV": 101, "Å²": 6.65}, "BEB_rate_coefficient_for_Maxwellian_electrons_m³_per_s": {"kT = 2 eV": 3.3e-16, "kT = 3 eV": 2.1e-15, "kT = 5 eV": 1.1e-14, "kT = 10 eV": 4.7e-14}, "agreement": "Its first level, at 7.51 eV, is 7% below ωB97M-V's vertical ionisation energy without its spin–orbit shift. Its peak is 22% above that on Hartree–Fock's levels, and its rate at kT = 3 eV is 7% below theirs."}, "in_ωB97M-V": {"dipole_moment_D": 3.33, "mean_polarisability_Å³": 7.51}, "atoms_in_ωB97X-D3(BJ)_Å": "Co 0.000 0.000 0.000; O 0.616 -0.254 1.647; H 1.236 -0.985 1.723", "notes_on_the_results": {"doubts": ["Hartree–Fock's electronic state is only partly like DFT's, so the sum on its levels is rougher than usual.", "In ωB97M-V, Co(OH) is a mixture of spins (⟨S²⟩ is 2.29, against 2.00 for a pure triplet), and no energy is corrected for that.", "The lowest state of Co(OH)⁺ at the neutral's structure differs from the neutral's by more than one electron's orbital, so a spectrum's first strong band may be another's."]}, "run_times": ["ωB97X-D3(BJ) relaxations of a neutral species, with its vibrations, and its single points in four functionals and with spin–orbit coupling, and its ions at that structure, its Hartree–Fock orbitals and its dipole in small fields, in PySCF (3 atoms): 534 s on 4 vCPUs (AMD EPYC).", "ωB97X-D3(BJ) single points of a neutral and its cation, with the neutral's Hartree–Fock orbitals and G0W0 levels, in PySCF (3 atoms): 37 s on 4 vCPUs (AMD EPYC)."]}